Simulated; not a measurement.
{"formula": "Bi2Te2Se", "space_group": "P2_1/m", "property": "band gap", "method": {"name": "HSE06, without phonons or spin–orbit coupling, but for the values that name the coupling", "program": "dft", "known_error": "In our tests on 56 compounds of Tl, Pb or Bi, HSE06 without spin–orbit coupling missed the measured gap by 0.5 eV on average, and was usually too wide."}, "notes": ["HSE06's band edges were sought on its k-mesh, at points where the ground state's bands lie at or near their edges, and where its own levels pointed to a narrower gap. So a place that symmetry doesn't fix is usually taken from those bands, and is only rough.", "The change that spin–orbit coupling makes to the gap is from HSE06 made self-consistent with it.", "The gap with the coupling is the one to compare with measurement.", "In our tests on 16 gaps under 4 eV, HSE06 with the coupling was 0.2 eV narrower than measured on average, and it can be 1 eV narrower in an ionic crystal.", "Coordinates of k are in the reciprocal axes of the conventional cell.", "The remaining notes are on the crystal's structure and ground state.", "The ground state's two gaps alone don't show whether spin–orbit coupling has inverted the bands."], "caution": "Some of these results are doubtful; see the notes after them.", "structure": {"cell": {"a": 6.26, "b": 4.349, "c": 12.386, "beta": 101.61}, "sites": [["Bi", "2e", 0.1125, 0.25, 0.1495], ["Bi", "2e", 0.2796, 0.25, 0.5878], ["Te", "2e", 0.6333, 0.25, 0.2397], ["Te", "2e", 0.8106, 0.25, 0.6152], ["Se", "2e", 0.7451, 0.25, 0.9628]], "relaxed_in": "r²SCAN+rVV10", "starting_structure": "a calculated one from the Alexandria database"}, "values": {"band_gap_eV": 0.61, "gap_type": "indirect", "valence_top_at": "near k = (0.27, 0.1, −0.58)", "conduction_bottom_at": "near k = (0.5, 0.42, −0.5)", "least_direct_gap_eV": 1.02, "least_direct_gap_at": "near k = (0.5, 0.43, −0.03)", "band_gap_with_spin_orbit_eV": 0.16, "least_direct_gap_with_spin_orbit_eV": 0.37}, "measured": ["Measured on Bi2Te2Se (kawazulite, rhombohedral tetradymite-type, R-3m): band gap 0.3 eV (single crystal, 295 K, infrared reflectance with Kramers-Kronig analysis).", "Measured on Bi2Te2Se (kawazulite, rhombohedral tetradymite-type, R-3m): band gap 0.28 eV (295 K, infrared transmission).", "Measured on Bi2Te2Se (R-3m): band gap 0.3 eV (n-type).", "Measured on Bi2Te2Se (R-3m): band gap 0.29 eV (maximum of Bi2Te3-Bi2Se3 solid solutions, near this composition).", "Measured on Bi2Te2Se (R-3m): band gap 0.3 eV."], "ground_state": {"method": "r²SCAN+rVV10", "program": "dft", "energy_above_hull_meV_per_atom": 95, "band_gap_eV": 0.43, "band_gap_with_spin_orbit_eV": 0.09, "magnetic_order": "none"}, "notes_on_the_results": {"notes": ["In so narrow a gap the coupling may have inverted the bands, which this calculation doesn't check.", "The remaining notes are on the crystal's structure and ground state.", "Started from a learned potential's guess instead, DFT relaxes the crystal into another form, with space group P2_1/m and 34.88 Å³ per atom, which is 52 meV per atom lower.", "The crystal lies 95 meV per atom above another structure of this formula, one from the Materials Project in space group R-3m."]}, "run_times": {"this_property": ["HSE06 single point with band energies, 3 runs (10 atoms): from 51 s (30 k-points, bands at 14 k-points) to 56 s (12 k-points, bands at 14 k-points) on 16 vCPUs (AMD EPYC), summing to 2.7 min.", "HSE06+SOC single point with band energies, 4 runs (10 atoms, 30 k-points): from 2.5 min (bands at 5 k-points) to 5.0 min (bands at 14 k-points) on 32 vCPUs (AMD EPYC), summing to 15 min.", "Together these used 8.8 vCPU-hours."]}}